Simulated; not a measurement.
{"formula": "CaY2ZrO6", "space_group": "R3", "property": "large polarons", "method": {"name": "r²SCAN, by Fröhlich's model and Feynman's solution of it, from the band masses, the Born charges and the vibrations at Γ", "program": "dft", "known_error": "In our tests on six simple semiconductors and halides, the electrons' coupling lay within 20% of the value that follows from measurements in five (listed by Devreese, arXiv:cond-mat/0004497) and was half of it in CuCl (whose measured phonon we took from memory), and holes, edges of d or f bands and compounds of Pb, Bi or Po weren't tested."}, "notes": ["Masses are in electron masses, at the polar phonons' energy from each band edge, and α is the Fröhlich coupling. The model leaves out short-range forces, which can trap a carrier whatever its α.", "Here k is in the reciprocal vectors of the cell that is given.", "The remaining notes are on the crystal's structure and ground state.", "The gap in r²SCAN is typically 20 to 30% too narrow, by our tests."], "structure": {"cell": {"a": 5.707, "c": 14.949}, "sites": [["Ca", "3a", 0, 0, 0], ["Y", "3a", 0, 0, 0.2188], ["Y", "3a", 0, 0, 0.7207], ["Zr", "3a", 0, 0, 0.5086], ["O", "9b", 0.01, 0.3697, 0.7807], ["O", "9b", 0.0586, 0.6748, 0.2741]], "relaxed_in": "r²SCAN", "starting_structure": "a calculated one from the Alexandria database"}, "values": {"electron_frohlich_coupling": 2.39, "electron_polaron_binding_meV": 188, "electron_polaron_mass_m_e": null, "hole_frohlich_coupling": null, "hole_polaron_binding_meV": null, "hole_polaron_mass_m_e": null, "mean_longitudinal_polar_phonon_meV": 76}, "ground_state": {"method": "r²SCAN", "program": "dft", "energy_above_hull_meV_per_atom": 43, "magnetic_order": "none"}, "notes_on_the_results": {"notes": ["ε∞ is 3.87 and ε₀ is 15.0, and 1/ε∞ − 1/ε₀, as a mean over directions, is 0.192. The longitudinal polar modes that screen most lie at about 77 meV.", "Electrons, at Γ: the conductivity mass is 1.1, and α uses ⟨√m⟩² = 0.87. Summed over the polar modes, α is 2.39, and with a mean phonon of 76 meV the length √(ħ/2mω) is 7.6 Å. The polaron is bound by 188 meV, and its mass is 1.7. Another valley at a point near k = (0.35, 0.28, 0.34), 0.08 eV further from the gap, is left out. By another interpolation of the bands, summed over the whole zone with any other valleys, the conductivity mass is about 2.5 instead, so the polaron's mass counts as no value.", "Holes, at the zone-boundary point k = (0.5, 0, 0.5): the conductivity mass is 8.1, and α uses ⟨√m⟩² = 6.2. Summed over the polar modes, α is 6.42, and with a mean phonon of 76 meV the length √(ħ/2mω) is 2.8 Å. The polaron is bound by 553 meV, and its mass is 110. With the band's anisotropy, the coupling adds to the polaron's mass, to first order, as α = 7.95 would in a round band. By direction and band, the masses run from about 2.3 to 26 or more, so one mass stands for them only roughly. The polaron's binding and mass are unsure, since so strongly coupled a carrier may well trap itself and hop, which a large polaron's model doesn't describe. Many carriers would lie further from the edge than the band was followed, so the conductivity mass and the polaron's mass are rough. None of these numbers for the holes counts as a value, since in some directions their band turns back short of the energy at which its mass is fitted, so that the fitted masses jump from one direction to the next, and since in r²SCAN another valley at a point near k = (0.55, −0.53, 0.43), or a flat stretch of the band, lies within 0.05 eV of their edge, and the model leaves that out.", "Each band within 0.12 eV of an edge is calculated out to 0.4 Å⁻¹ from it, and interpolated smoothly between the calculated directions. The conductivity mass is from the carriers' mean squared speed in those bands, by Boltzmann's weights. Their kT is set to two fifths of the phonons' energy, so that a parabolic band's current would be carried at that energy.", "For the coupling and the range of masses, a band is taken as a parabola in each direction, which understates α and the polaron's mass where it flattens further out. Where it doesn't reach the phonons' energy, the parabola is fitted where it comes nearest to that, and is rough. In the coupling, a split-off band counts by its Boltzmann factor at 300 K, or is left out if it's over 0.04 eV away and flat in some direction. A polaron's mass is the conductivity mass times the factor that Feynman's whole solution gives for the ellipsoid that best fits its band."]}, "run_times": {"this_property": ["r²SCAN DFPT Γ-point phonons, permittivity and Born charges with their ground state (10 atoms, 4×4×4 k-mesh, further k-points of its own for the field's response): 19 s on 16 vCPUs (AMD EPYC).", "r²SCAN single point with band energies, 7 runs (10 atoms, 4×4×4 k-mesh): from 9 s (bands at 19 k-points) to 21 s (bands at 77 k-points) on 4 vCPUs (Intel Xeon), summing to 91 s.", "r²SCAN single point with band energies (10 atoms, 4×4×4 k-mesh, bands at 189 k-points): 12 s on 16 vCPUs (Intel Xeon).", "Together these used 14 vCPU-minutes."]}}